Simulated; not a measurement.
{"formula": "Cs2GeOSeS", "space_group": "C2/m", "property": "band gap", "method": {"name": "HSE06, without phonons or spin–orbit coupling, but for the values that name the coupling", "program": "dft", "known_error": "In our tests on 150 semiconductors to which it gave 1 to 4 eV, HSE06 missed the measured gap by 0.3 eV on average, and was up to about 1 eV too narrow in ionic ones."}, "notes": ["Coordinates of k are in the reciprocal axes of the conventional cell."], "structure": {"cell": {"a": 13.981, "b": 7.045, "c": 9.975, "beta": 129.52}, "sites": [["Cs", "4i", 0.0651, 0, 0.3231], ["Cs", "4i", 0.2677, 0, 0.166], ["Ge", "4i", 0.3963, 0, 0.8354], ["O", "4g", 0, 0.3182, 0], ["Se", "4i", 0.4034, 0, 0.6123], ["S", "4i", 0.2167, 0, 0.7702]], "relaxed_in": "r²SCAN+rVV10", "starting_structure": "a calculated one from the Open Quantum Materials Database"}, "values": {"band_gap_eV": 3.62, "gap_type": "indirect", "valence_top_at": "zone-boundary point k = (1, 0, 0)", "conduction_bottom_at": "Γ", "least_direct_gap_eV": 3.7, "least_direct_gap_at": "Γ", "band_gap_with_spin_orbit_eV": 3.6}, "ground_state": {"method": "r²SCAN+rVV10", "program": "dft", "energy_above_hull_meV_per_atom": 17, "band_gap_eV": 2.97, "magnetic_order": "none"}, "notes_on_the_results": {"notes": ["The gap with spin–orbit coupling is HSE06's, less the 0.02 eV that the coupling takes from the gap in r²SCAN on this structure."]}, "run_times": {"this_property": ["HSE06 single point with band energies (12 atoms, 36 k-points, bands at 3 k-points): 32 s on 16 vCPUs (Intel Xeon).", "r²SCAN single point, 2 runs (12 atoms): 19 s (36 k-points) and 40 s (108 k-points) on 4 vCPUs (Intel Xeon).", "r²SCAN single point with band energies (12 atoms, 36 k-points, bands at 61 k-points): 17 s on 16 vCPUs (Intel Xeon).", "r²SCAN single point with band energies (12 atoms, 36 k-points, bands at 10 k-points): 23 s on 4 vCPUs (Intel Xeon).", "r²SCAN+SOC single point with band energies (12 atoms, 36 k-points, with a search for the band edges over many further k-points): 20 s on 16 vCPUs (Intel Xeon).", "Together these used 24 vCPU-minutes.", "Of these, the runs added for a study of the band edges with spin–orbit coupling (methods run: r²SCAN, r²SCAN+SOC) used 15 vCPU-minutes.", "A calculation may also rest on runs that weren't added for it."]}}